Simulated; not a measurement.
{"formula": "YIn3Te6", "space_group": "P2_1/m", "property": "relaxed structure and formation energy", "method": {"name": "r²SCAN+rVV10", "program": "dft"}, "notes": ["A learned potential took the relaxation's first steps, and DFT finished it. No distortion of lower symmetry was looked for, except any that an order of spins or orbitals brings, so the crystal may be unstable against one.", "The values with spin–orbit coupling rest on a further run, with no atom moved. All the others leave it out.", "The hull is built from a list of measured and predicted phases of these elements, in the same method. Most of those were relaxed by a learned potential and then loosely by DFT, which in a few left the potential's cell as it was.", "In our tests the cohesive energies of 22 transition metals missed by 0.4 eV per atom on average, and a compound carries its elements' errors in proportion.", "A label such as In1 counts that element's sites, in the structure's order.", "The formation energy is relative to hcp Y (ferromagnetic in r²SCAN+rVV10, unlike the real metal; the moments lower that metal by about 40 meV per Y atom), fcc In and trigonal Te.", "Our list of phases has no other structure of this formula, so none was compared."], "caution": "Some of these results are doubtful; see the notes after them.", "values": {"formation_energy_eV_per_atom": -0.656, "energy_above_hull_meV_per_atom": 80, "cohesive_energy_eV_per_atom": 3.39, "band_gap_eV": 0.18, "gap_is_direct": false, "least_direct_gap_eV": 0.42, "density_g_per_cm3": 6.43, "volume_Å3_per_atom": 30.98, "magnetic_order": "none", "formation_energy_with_spin_orbit_eV_per_atom": -0.653, "band_gap_with_spin_orbit_eV": 0.18, "least_direct_gap_with_spin_orbit_eV": 0.38, "dimensions_of_bonding": 3, "is_polar": false, "nearest_neighbours_Å": {"In–Te": 2.88, "Y–Te": 3.11}, "neighbours": {"Y": "8 Te at 3.11 to 3.30 Å", "In1, In2 and In3": "6 Te at 2.88 to 3.17 Å [InTe₆ octahedron, uneven bonds, angles 77 to 109°]", "Te1": "3 In (1 at 2.88 and 2 at 2.90 Å)", "Te2": "3 In (2 at 2.91 and 1 at 2.93 Å) and 1 Y at 3.30 Å", "Te3": "4 In (2 at 2.96, 1 at 3.00 and 1 at 3.04 Å)", "Te4 and Te5": "3 In at 2.88 to 3.11 Å and 2 Y at 3.22 to 3.25 Å", "Te6": "3 Y (2 at 3.11 and 1 at 3.17 Å) and 2 In at 3.17 Å"}, "lowest_mixture_of_other_formulas": [{"formula": "In2Te3", "space_group": "Cc", "share_of_atoms": 0.75, "formation_energy_eV_per_atom": -0.42, "structure_is_from": "our own calculations"}, {"formula": "Y2Te3", "space_group": "Fddd", "share_of_atoms": 0.25, "formation_energy_eV_per_atom": -1.685, "structure_is_from": "the Materials Project"}], "energy_above_that_mixture_meV_per_atom": 80}, "structure": {"cell": {"a": 12.147, "b": 4.324, "c": 12.689, "beta": 111.62}, "sites": [["Y", "2e", 0.2038, 0.25, 0.0481], ["In", "2e", 0.3356, 0.25, 0.4386], ["In", "2e", 0.5977, 0.25, 0.1699], ["In", "2e", 0.9726, 0.25, 0.704], ["Te", "2e", 0.1072, 0.25, 0.459], ["Te", "2e", 0.2325, 0.25, 0.799], ["Te", "2e", 0.5616, 0.25, 0.3943], ["Te", "2e", 0.593, 0.25, 0.9325], ["Te", "2e", 0.7579, 0.25, 0.7503], ["Te", "2e", 0.9675, 0.25, 0.1002]], "relaxed_in": "r²SCAN+rVV10", "before_relaxation": {"source": "a calculated one from the Alexandria database", "space_group": "P2_1/m", "cell": {"a": 12.2, "b": 4.395, "c": 12.878, "beta": 111}, "sites": [["Y", "2e", 0.2045, 0.25, 0.0498], ["In", "2e", 0.3366, 0.25, 0.4384], ["In", "2e", 0.5984, 0.25, 0.1696], ["In", "2e", 0.9726, 0.25, 0.7028], ["Te", "2e", 0.106, 0.25, 0.4583], ["Te", "2e", 0.2305, 0.25, 0.8055], ["Te", "2e", 0.5626, 0.25, 0.3954], ["Te", "2e", 0.5942, 0.25, 0.9324], ["Te", "2e", 0.7609, 0.25, 0.7543], ["Te", "2e", 0.9642, 0.25, 0.0955]]}}, "notes_on_the_results": {"notes": ["With a gap as narrow as this crystal's, r²SCAN+rVV10 can put the wrong valley lowest, as it does in Ge.", "Through its 8 Te, Y shares faces with 2 Y and 1 In, edges with 2 Y and 6 In, and corners with 6 In. Through its 6 Te, In1 shares edges with 1 Y and 6 In, and corners with 2 Y and 3 In (In–Te–In 120 to 129°). Through its 6 Te, In2 shares edges with 3 Y and 4 In, and corners with 2 Y and 5 In (In–Te–In 120 to 131°). Through its 6 Te, In3 shares a face with 1 Y, edges with 2 Y and 4 In, and corners with 2 Y and 2 In (In–Te–In 131°).", "No moments survive from a start with parallel spins.", "The band gap is indirect, from a point near k = (0.46, 0.19, 0.04) to Γ. The least direct gap lies at Γ. Here k is in the reciprocal axes of the conventional cell.", "Spin–orbit coupling changes the gap by at most a third, and on average narrows the direct gaps by under a third of the least one, so the bands are taken not to be inverted by it. Its band edges weren't searched for again with spin–orbit coupling, so its gap with that may be too wide.", "In r²SCAN+rVV10, a gap as narrow as this crystal's is often half the real one, or less."], "on_the_method": {"known_error": "On compounds with a large volume per atom in our tests, it missed measured formation enthalpies by 0.06 eV per atom and volumes by 1.7% on average. Its competing phases and elements may have used any of our builds. Put on one zero, their energies agreed within 0.13 meV per atom in nine of ten, but about one magnetic run in fifty ended in another state."}}, "run_times": {"relaxation_and_ground_state": ["The learned potential PET-MAD, first guess at the structure, which DFT may not use (20 atoms): 10 s on 4 vCPUs (Intel Xeon).", "r²SCAN+rVV10 single point, 4 runs (20 atoms): from 10 s (24 k-points, spin-polarised, light settings) to 14 s (70 k-points) on 16 vCPUs, summing to 48 s.", "r²SCAN+rVV10 single point, 2 runs (20 atoms, 24 k-points): 10 s (light settings) and 14 s on 4 vCPUs (AMD EPYC).", "r²SCAN+rVV10 relaxation (20 atoms, 70 k-points, 7 steps): 20 s on 16 vCPUs (AMD EPYC).", "r²SCAN+rVV10 single point with band energies, 2 runs (20 atoms, 48 k-points): 20 s (bands at 36 k-points) and 40 s (bands at 82 k-points) on 16 vCPUs (Intel Xeon).", "r²SCAN+rVV10+SOC single point with band energies (20 atoms, 24 k-points, bands at 15 k-points): 35 s on 16 vCPUs (Intel Xeon).", "Together these used 46 vCPU-minutes."]}}